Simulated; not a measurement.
{"formula": "Ta2CSe2", "space_group": "R-3m", "property": "one free layer's structure and bands, and the energy to peel it off the crystal", "method": {"name": "r²SCAN+rVV10", "program": "our DFT code", "known_error": "In our tests its exfoliation energies lay within the wide scatter of measurements for three crystals and 35% under the one measurement for a fourth, and of gapless layers only graphene has been compared, whose work function it put 0.3 eV too low."}, "notes": ["The layer's values leave out spin–orbit coupling.", "The shortest contact between the crystal's layers is Se–Se.", "The layer was relaxed with about 14 Å of vacuum between its images, keeping its symmetry, and wasn't tested for distortions or unstable vibrations. Its cell is converged to about 0.3% by its stress, with any steps made between relaxations in fixed cells.", "The space group and the ground state are the bulk crystal's, as are the sizes of the errors in the later notes, though their warnings about the method hold for the layer too."], "caution": "Some of these results are doubtful; see the notes after them.", "values": {"exfoliation_energy_meV_per_Å2": 23.2, "exfoliation_energy_meV_per_atom": 44, "exfoliation_energy_from_a_better_stacking_meV_per_Å2": 25.3, "layer_band_gap_eV": 0.0, "layer_states_at_fermi_level_per_eV_per_atom": 0.16, "layer_work_function_eV": 5.05, "layer_magnetic_order": "none", "layer_thickness_between_outermost_nuclei_Å": 5.84, "layer_strain_when_freed_percent": 0.0, "layer_spacing_in_the_crystal_Å": 9.12, "shortest_contact_between_layers_Å": 3.8}, "structure": {"free_layer": {"layer_group_in_its_standard_setting": "p-3m1", "cell": {"a": 3.322, "b": 3.322, "gamma": 120.0}, "columns": ["element", "x", "y", "height_Å"], "atoms": [["Ta", 0.6667, 0.3333, -1.148], ["Ta", 0.3333, 0.6667, 1.148], ["C", 0.0, 0.0, 0.0], ["Se", 0.3333, 0.6667, -2.919], ["Se", 0.6667, 0.3333, 2.919]], "relaxed_in": "r²SCAN+rVV10"}, "bulk_crystal": {"cell": {"a": 3.322, "c": 27.351}, "sites": [["Ta", "6c", 0, 0, 0.3753], ["C", "3a", 0, 0, 0], ["Se", "6c", 0, 0, 0.2266]], "relaxed_in": "r²SCAN+rVV10", "starting_structure": "a calculated one from the Alexandria database"}}, "ground_state": {"method": "r²SCAN+rVV10", "program": "our DFT code", "energy_above_hull_meV_per_atom": 0, "magnetic_order": "none"}, "notes_on_the_results": {"notes": ["By an estimate from runs of rigid layers, the crystal would gain 2.1 meV/Å² by sliding its layers to another stacking.", "The remaining notes are on the crystal's structure and ground state.", "An estimate puts this formula's other structure higher. It rests on a stored DFT result in VASP's r²SCAN+rVV10, shifted by a fit to the scale of our DFT code's r²SCAN+rVV10. Only the shift depends on a structure that a learned potential relaxed."]}, "run_times": {"this_property": ["Our DFT code, r²SCAN+rVV10 single point, 8 runs (5 atoms): from 10 s (289 k-points, cell with vacuum) to 44 s (2,312 k-points) on 4 vCPUs (AMD EPYC), summing to 2.8 min.", "Our DFT code, r²SCAN+rVV10 single point (5 atoms, 2,312 k-points): 19 s on 16 vCPUs (AMD EPYC).", "Our DFT code, r²SCAN+rVV10 relaxation in a fixed cell, 2 runs (5 atoms, 289 k-points, cell with vacuum): 7 s (3 steps) and 9 s (4 steps) on 16 vCPUs (AMD EPYC).", "Our DFT code, r²SCAN+rVV10 single point with band energies (5 atoms, 289 k-points, bands at 172 k-points, cell with vacuum): 7 s on 16 vCPUs (AMD EPYC).", "Together these used 22 vCPU-minutes."]}}